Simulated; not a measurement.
{"formula": "NiAl2O4", "space_group": "Imma", "property": "core-level binding energy in X-ray photoemission", "of": {"line": "O 1s"}, "method": {"name": "r²SCAN+U (U = 2.4 eV on Ni) without the valence electrons' spin–orbit coupling, with a core electron taken out of one atom in a supercell of 112 atoms, and the valence electrons relaxed (ΔSCF)", "program": "dft", "known_error": "We have set no line with a U against a measurement. Without one, r²SCAN's own energies in crystals with a gap were usually too high, by up to 1.3 eV for a 1s line and 3.8 for others."}, "notes": ["The spins were started in the crystal's antiferromagnetic order.", "Counted from the valence band's top, an energy tells as much of that top as of the atom's charge, and a spectrum that is counted from the Fermi level would lie higher.", "The sites of O are numbered as the structure lists them, and a value without a site is the mean over its atoms.", "The energies are the calculation's own, with no measured line to set their scale. In the supercell, the DFT code's search for a lower state of the electrons was off. Satellites, vibrations and surfaces are left out.", "The remaining notes are on the crystal's structure and ground state.", "In our tests on oxides of divalent Mn or Ni, the gap in r²SCAN with a U was mostly too narrow, by up to 1.8 eV.", "r²SCAN+U can choose the wrong magnetic order, or give one to a crystal that really has none."], "caution": "The crystal's structure or ground state is in some doubt; see the notes after the results.", "structure": {"cell": {"a": 5.693, "b": 5.859, "c": 7.938}, "sites": [["Ni", "4e", 0, 0.25, 0.634], ["Al", "4a", 0, 0, 0], ["Al", "4c", 0.25, 0.25, 0.25], ["O", "8h", 0, 0.0357, 0.2382], ["O", "8i", 0.2213, 0.25, 0.0096]], "relaxed_in": "r²SCAN+U (U = 2.4 eV on Ni)", "starting_structure": "a calculated one from the Materials Project"}, "values": {"binding_energy_from_the_valence_band_top_eV": 529.51, "binding_energy_from_the_valence_band_top_by_site_eV": {"O1": 529.54, "O2": 529.47}, "counted_from": "the valence band's top"}, "ground_state": {"method": "r²SCAN+U", "program": "dft", "energy_above_hull_meV_per_atom": 61, "magnetic_order": "antiferromagnetic"}, "notes_on_the_results": {"notes": ["The same calculation in plain r²SCAN gives a mean of 530.29 eV.", "The hole leaves the supercell charged. The DFT code adds 0.56 eV for its periodic images, with the electrons' permittivity of 3.6 to 3.7 that it gives in PBEsol+U.", "The remaining notes are on the crystal's structure and ground state.", "The crystal's relaxation began in space group Fd-3m with 14 atoms in the primitive cell, and didn't keep that symmetry.", "The crystal lies 61 meV per atom above another structure of this formula, one from OQMD in space group P4_122."]}, "run_times": {"this_property": ["r²SCAN+U single point (28 atoms, 16 k-points, spin-polarised): 19 s on 4 vCPUs (AMD EPYC).", "PBEsol+U DFPT permittivity and Born charges with their ground state (28 atoms, 72 k-points, spin-polarised): 5.0 min on 16 vCPUs (AMD EPYC).", "pydefect, image-charge correction: 1 s on 4 vCPUs (Intel Xeon).", "r²SCAN+U ΔSCF core-level binding energy from a ground state and a core-hole run, 2 runs (112 atoms, 4 k-points, spin-polarised): 4.8 to 5.2 min each on 16 vCPUs (AMD EPYC).", "r²SCAN single point (28 atoms, 16 k-points, spin-polarised): 44 s on 4 vCPUs (AMD EPYC).", "r²SCAN ΔSCF core-level binding energy from a ground state and a core-hole run, 2 runs (112 atoms, 4 k-points, spin-polarised): 4.4 to 4.8 min each on 16 vCPUs (AMD EPYC).", "Together these used 6.6 vCPU-hours."]}}